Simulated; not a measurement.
{"formula": "NdEr3S6", "space_group": "P2_1/m", "property": "lattice thermal conductivity", "of": {"temperature_K": 600}, "method": {"name": "the phonons' Boltzmann equation with three-phonon, four-phonon and isotope scattering, and wave-like tunnelling between branches, on forces from r²SCAN", "program": "Our DFT code, phono3py 4.13 and FourPhonon 1.3, with our own scripts for the force constants", "known_error": "In our test of r²SCAN near 300 K on 44 crystals that are bonded in three dimensions, it lay typically 13% above single crystals' measured values and 50% above polycrystals', and one in ten was off by a factor of 2."}, "notes": ["The crystal is taken as perfectly ordered, and any mixing of its elements on one kind of site, as in a solid solution, would usually lower the conductivity, and greatly if their masses differ widely.", "The conductivity is a mean over directions, for the perfect lattice as it is at 0 K, whether or not that survives to this temperature.", "The force constants were fitted to the forces in 70 randomly displaced supercells, with Born charges found by perturbation theory in our DFT code with r²SCAN.", "The strongest bonds set the cubic forces' share, which says little of a loosely held atom.", "The carriers' medians are weighted by the heat that each mode carries, and that of the free path needn't be the product of the other two. These medians follow whichever modes still carry the heat, so more scattering can raise them.", "Branches are counted from the lowest at each wavevector.", "The phonons' mesh has 325 wavevectors, and a listed mode's share of the heat is that of all its equivalent wavevectors together. The modes nearest Γ also stand for the longer waves that the mesh misses, so their shares, and those of the lowest frequencies, depend on the mesh.", "Tunnelling between branches is in the conductivity, and is left out of the shares of the heat and of the medians.", "An element's sites are numbered in the order in which the structure lists them.", "Wavevectors q are in the reciprocal axes of the conventional cell.", "Our tests of these vibrations against measurement had no crystal with a partly filled 4f shell in the core.", "The remaining notes are on the crystal's structure and ground state.", "Nd and Er are calculated as trivalent, with their 4f electrons held in the core, so those moments and levels are left out. Their PAW files are pslibrary's, regenerated with an added f projector that was set by agreement with VASP.", "The gap in r²SCAN is typically 20 to 30% too narrow, by our tests."], "values": {"conductivity_W_per_m_K": 1.8, "conductivity_by_axis_W_per_m_K": {"a": 1.3, "b": 2.2, "c": 1.8}, "principal_conductivities_W_per_m_K": [1.3, 1.9, 2.2], "isotopically_pure_conductivity_W_per_m_K": 1.8, "conductivity_in_100_nm_grains_W_per_m_K": 1.4, "conductivity_by_axis_within_one_100_nm_grain_W_per_m_K": {"a": 1.1, "b": 1.9, "c": 1.4}, "frequency_below_which_heat_is_carried_in_100_nm_grains_cm-1": {"50%": 54, "90%": 111}, "percent_of_heat_by_the_lowest_three_branches_in_100_nm_grains": 51, "lattice_thermal_diffusivity_mm2_per_s": 1.0, "isochoric_heat_capacity_MJ_per_m3_K": 1.75, "heat_carriers": {"median_free_path_nm": 18, "median_speed_km_per_s": 2.2, "median_lifetime_ps": 8.3, "percent_of_heat_capacity_that_carries_half_the_heat": 0.83}, "frequency_below_which_heat_is_carried_cm-1": {"50%": 43, "90%": 103}, "percent_of_heat_by_frequency_cm-1": {"0 to 20": 9, "20 to 40": 36, "40 to 60": 22, "60 to 80": 13, "80 to 100": 10, "100 to 120": 5, "120 to 140": 2, "over 140": 4}, "percent_of_heat_by_branch": {"1": 17, "2": 21, "3": 23, "4": 4, "5": 3, "6": 3, "7 to 60": 29}, "modes_that_carry_the_most_heat": [{"branch": 3, "at": "q = (0, 0, 1/5)", "equivalent_wavevectors": 2, "frequency_cm-1": 31, "speed_km_per_s": 4.8, "lifetime_ps": 32, "percent_of_heat": 4.6}, {"branch": 3, "at": "q = (0, 1/13, 0)", "equivalent_wavevectors": 2, "frequency_cm-1": 31, "speed_km_per_s": 4.6, "lifetime_ps": 24, "percent_of_heat": 3.6}, {"branch": 3, "at": "q = (1/5, 0, 0)", "equivalent_wavevectors": 2, "frequency_cm-1": 30, "speed_km_per_s": 4.5, "lifetime_ps": 21, "percent_of_heat": 2.7}, {"branch": 3, "at": "q = (0, 1/13, 1/5)", "equivalent_wavevectors": 4, "frequency_cm-1": 42, "speed_km_per_s": 4.3, "lifetime_ps": 12, "percent_of_heat": 2.6}, {"branch": 3, "at": "q = (1/5, 1/13, 0)", "equivalent_wavevectors": 4, "frequency_cm-1": 39, "speed_km_per_s": 4.1, "lifetime_ps": 11, "percent_of_heat": 2.0}, {"branch": 2, "at": "q = (0, 1/13, 1/5)", "equivalent_wavevectors": 4, "frequency_cm-1": 24, "speed_km_per_s": 2.6, "lifetime_ps": 26, "percent_of_heat": 2.0}, {"branch": 1, "at": "q = (0, 0, 1/5)", "equivalent_wavevectors": 2, "frequency_cm-1": 16, "speed_km_per_s": 2.5, "lifetime_ps": 49, "percent_of_heat": 1.9}, {"branch": 3, "at": "q = (1/5, 1/13, −1/5)", "equivalent_wavevectors": 4, "frequency_cm-1": 44, "speed_km_per_s": 4.2, "lifetime_ps": 9.7, "percent_of_heat": 1.9}], "heat_capacity_weighted_anharmonic_linewidth_percent_of_frequency": 3.8, "cubic_forces_at_classical_thermal_displacements_percent_of_harmonic": 24, "four_phonon_percent_of_heat_carrying_phonons_scattering": 8, "tunnelling_percent_of_conductivity": 14}, "structure": {"cell": {"a": 10.992, "b": 3.952, "c": 11.262, "beta": 108.85}, "sites": [["Nd", "2e", 0.0492, 0.25, 0.1952], ["Er", "2e", 0.1614, 0.25, 0.5868], ["Er", "2e", 0.4412, 0.25, 0.3328], ["Er", "2e", 0.6801, 0.25, 0.0019], ["S", "2e", 0.1186, 0.25, 0.9635], ["S", "2e", 0.3944, 0.25, 0.5584], ["S", "2e", 0.4777, 0.25, 0.1117], ["S", "2e", 0.7343, 0.25, 0.7719], ["S", "2e", 0.8027, 0.25, 0.2513], ["S", "2e", 0.9182, 0.25, 0.5932]], "relaxed_in": "r²SCAN", "starting_structure": "a calculated one from the Materials Project"}, "ground_state": {"method": "r²SCAN", "program": "our DFT code", "energy_above_hull_meV_per_atom": 0, "magnetic_order_without_4f_moments": "none"}, "notes_on_the_results": {"notes": ["The direction of the lowest principal value lies along a.", "The conductivity would be 8% higher without four-phonon scattering, and 1% lower in the relaxation-time approximation.", "Our own correction for the longest sound waves, which phono3py's mesh samples poorly, gives 13% of the conductivity.", "The grains' walls are taken to scatter every phonon. The conductivity in grains includes 0.26 W/(m K) of tunnelling, which was calculated again with the walls' scattering added to the modes' widths. The values by axis within one grain include tunnelling.", "Tunnelling isn't calculated again for the mean values without four-phonon scattering and with one isotope of each element, but is held at 0.26 W/(m K).", "By the fitted force constants, the lowest optical mode at Γ is 43 cm⁻¹, moving the atoms mostly along b, with 79% of its kinetic energy on Er (44% on Er1 and 22% on Er3) and 18% on S; and the lowest mode of the waves that double the cell, at q = (1/2, 0, 0), is 28 cm⁻¹, moving the atoms mostly along b, with 57% of its kinetic energy on Er (51% on Er1), 22% on Nd and 21% on S. Under 40 cm⁻¹ the fit can be off by tens of cm⁻¹, and can hide a weak instability. A mode can be low because its atoms are heavy, so these shares needn't show which atom is held most loosely.", "The 4f levels of Er and Nd, which scatter phonons and hold heat in a real crystal, are left out.", "A separate calculation of its harmonic spectrum, by frozen waves, found no imaginary mode at its own wavevectors."]}, "run_times": {"this_property": ["Drawing of randomly displaced supercells: 2 s on 4 vCPUs (AMD EPYC).", "Our DFT code, r²SCAN single point, 74 runs: from 9 s (60 atoms, 5 k-points) to 68 s (100 atoms, 12 k-points) on 16 vCPUs, summing to 32 min.", "Our DFT code, r²SCAN DFPT permittivity and Born charges with their ground state (20 atoms, 48 k-points, 336-point k-mesh for the field's response in a reduced basis): 9.8 min on 16 vCPUs (AMD EPYC).", "phono3py and FourPhonon, phonon Boltzmann transport with three-phonon scattering and randomly sampled four-phonon processes, after a fit of force constants to given forces (20 atoms, 325 three-phonon q-points): 6.7 min on 16 vCPUs (AMD EPYC).", "Together these used 13 vCPU-hours."]}}